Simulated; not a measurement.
{"formula": "Ba2Ni", "space_group": "P4_2/mnm", "property": "Bader charges", "method": {"name": "r²SCAN, with Bader's analysis of the density", "program": "our DFT code", "known_error": "In our tests on over 100 crystals, our DFT code's and VASP's mean charges of an element differed by 0.01 e in the median, and by about 0.3 e at most, in perchlorates, where our DFT code's match a calculation with all the electrons."}, "notes": ["A Bader charge is not an oxidation state: in a salt it's usually smaller, and in an alloy it also counts how the atoms share the space.", "Our own script averages the atoms' charges, and gives any maximum of the density on a bond between two like atoms of a non-metal or metalloid to those atoms.", "Electrons between the atoms, as in an electride, count as an atom's unless the density has a maximum there."], "structure": {"cell": {"a": 7.384, "c": 4.567}, "sites": [["Ba", "4f", 0.3004, 0.3004, 0], ["Ni", "2a", 0, 0, 0]], "relaxed_in": "r²SCAN", "starting_structure": "a calculated one from the Open Quantum Materials Database"}, "values": {"mean_charges_e": {"Ba": 0.79, "Ni": -1.58}, "mean_basin_volumes_Å3": {"Ba": 41.9, "Ni": 40.7}}, "ground_state": {"method": "r²SCAN", "program": "our DFT code", "energy_above_hull_meV_per_atom": 100, "magnetic_order": "none"}, "notes_on_the_results": {"notes": ["The remaining notes are on the crystal's structure and ground state.", "Another structure of this formula, one from Alexandria in space group C2/m, lies 70 meV per atom below the crystal."]}, "run_times": {"this_property": ["Our DFT code, r²SCAN single point with Bader charges (6 atoms, 350 k-points): 16 s on 4 vCPUs (AMD EPYC)."]}}